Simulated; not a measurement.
{"formula": "Y5In2Ga", "space_group": "Pbam", "property": "orbital make-up of the electronic states", "method": {"name": "r²SCAN, with Löwdin's projections of the states", "program": "our DFT code", "known_error": "In our tests on 61 crystals, our DFT code and VASP agreed within 0.05 eV on a centre and 1 point on a share nine times in ten, but another choice of orbitals often changes a share by 10 to 60% of itself, and typically moves a centre by 0.1 eV, or by 0.3 for an early metal's d and 0.7 for a metal's p."}, "notes": ["Our DFT code projects the states on free atoms' orbitals, made orthogonal by Löwdin's method, and our own script averages over energy, so counts and shares are approximate.", "A shell's centre is the mean energy of the middle 80% of its filled states, over all its element's atoms, and its marks are the means around their 10% and 90% points. Its count includes its share of the bonds, so a formally empty shell has one too.", "Energies are from the Fermi level, and states are counted down to −17 eV. A shell may have gaps between its marks, so its centre is a mean and needn't be a level. Weight in a distant band can pull a mark far out, and the centre too.", "Densities of states are of both spins, and are converged to about 5%, except beside narrow peaks and in dips. Those at the Fermi level are averaged over about 0.1 eV, so beside a steep edge they take in its tail.", "The rest of the states lies in shells that aren't named, such as most elements' outer s, or in no orbital, as between the atoms. Most metals' empty p shells aren't projected on, so their neighbours' counts and shares take in part of that weight.", "The d shell of Y is wide enough to take in part of the neighbours' states, so its weight in the filled states and at the Fermi level can be too high.", "These states are calculated without spin–orbit coupling, which would split In 5p."], "structure": {"cell": {"a": 6.883, "b": 12.847, "c": 4.997}, "sites": [["Y", "2a", 0, 0, 0], ["Y", "4g", 0.1344, 0.2797, 0], ["Y", "4h", 0.1676, 0.5923, 0.5], ["In", "4h", 0.1115, 0.8434, 0.5], ["Ga", "2c", 0, 0.5, 0]], "relaxed_in": "r²SCAN", "starting_structure": "a calculated one from the Alexandria database"}, "values": {"filled_shells": {"Y 4d": {"electrons_per_atom": 2.0, "centre_eV": -1.44, "lower_mark_eV": -4.8, "upper_mark_eV": -0.2}, "In 5s": {"electrons_per_atom": 1.2, "centre_eV": -5.57, "lower_mark_eV": -6.4, "upper_mark_eV": -3.7}, "In 5p": {"electrons_per_atom": 2.5, "centre_eV": -1.54, "lower_mark_eV": -3.3, "upper_mark_eV": -0.4}, "Ga 4s": {"electrons_per_atom": 1.2, "centre_eV": -6.21, "lower_mark_eV": -6.9, "upper_mark_eV": -4.5}, "Ga 4p": {"electrons_per_atom": 2.5, "centre_eV": -1.59, "lower_mark_eV": -3.1, "upper_mark_eV": -0.4}}, "states_at_the_fermi_level_per_eV_per_atom": 0.67, "mean_states_per_eV_per_atom_in_ranges_from_the_fermi_level": {"−1.5 to 0 eV": 0.88, "−0.3 to 0 eV": 0.81, "0 to 0.3 eV": 0.55, "0 to 1.5 eV": 0.91}, "shares_at_the_fermi_level_percent": {"Y 4d": 74, "In 5p": 12, "Ga 4p": 7, "the rest": 6}, "states_at_the_fermi_level_per_eV_per_atom_of_its_element": {"Y 4d": 0.79, "In 5s": 0.013, "In 5p": 0.32, "Ga 4s": 0.016, "Ga 4p": 0.38}}, "ground_state": {"method": "r²SCAN", "program": "our DFT code", "energy_above_hull_meV_per_atom": 41, "magnetic_order": "none"}, "notes_on_the_results": {"notes": ["Within 1.5 eV of the Fermi level the density of states, per eV and atom and averaged over about 0.1 eV, is highest (1.25) at +1.25 eV. Within 1.5 eV of the Fermi level it is lowest (0.52) at +0.20 eV."]}, "run_times": {"this_property": ["Our DFT code, r²SCAN single point with density of states (16 atoms, 105 k-points, 650-point k-mesh for the density of states): 41 s on 16 vCPUs (AMD EPYC)."]}}